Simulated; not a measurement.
{"formula": "Cs2Zn3SnAs4", "space_group": "C222", "property": "electric field gradients and quadrupole couplings", "method": {"name": "r²SCAN+rVV10", "program": "dft", "known_error": "In our tests on 74 crystals, 83 quadrupole couplings of various elements lay typically 10% from the measured ones, and within 25% four times in five, though small ones can be far off."}, "notes": ["The gradients are for atoms at rest. Vzz is the tensor's principal value of largest size. A coupling is the size of eQVzz/h, for the isotope's tabulated quadrupole moment Q (Stone, IAEA, INDC(NDS)-0833, 2021). A site's number counts its element's sites in the structure's order.", "Spin–orbit coupling is left out, which can move the gradients at and beside Sn. In our tests it moved some heavy elements' by next to nothing, and Bi's in Bi₂Se₃ by over half."], "caution": "The crystal's structure or ground state is in some doubt; see the notes after the results.", "values": {"sites": {"Cs": {"Vzz_1e21_V_per_m2": -3.67, "asymmetry": 0.03, "isotope": "133Cs", "quadrupole_coupling_size_MHz": 0.305, "highest_NQR_line_MHz": 0.065}, "Zn1": {"Vzz_1e21_V_per_m2": 1.31, "asymmetry": 0.61, "isotope": "67Zn", "quadrupole_coupling_size_MHz": 3.85, "highest_NQR_line_MHz": 1.09}, "Zn2": {"Vzz_1e21_V_per_m2": -0.139, "asymmetry": 0.02, "isotope": "67Zn", "quadrupole_coupling_size_MHz": 0.41, "highest_NQR_line_MHz": 0.123}, "Zn3": {"Vzz_1e21_V_per_m2": 1.3, "asymmetry": 0.61, "isotope": "67Zn", "quadrupole_coupling_size_MHz": 3.85, "highest_NQR_line_MHz": 1.09}, "Sn": {"Vzz_1e21_V_per_m2": -2.3, "asymmetry": 0.0}, "As": {"Vzz_1e21_V_per_m2": 13.3, "asymmetry": 0.21, "Vzz_axis": "towards a neighbouring Sn", "isotope": "75As", "quadrupole_coupling_size_MHz": 99.6, "highest_NQR_line_MHz": 50.2}}}, "structure": {"cell": {"a": 5.922, "b": 15.197, "c": 5.922}, "sites": [["Cs", "4k", 0.25, 0.25, 0.2525], ["Zn", "2a", 0, 0, 0], ["Zn", "2b", 0, 0.5, 0], ["Zn", "2c", 0.5, 0, 0.5], ["Sn", "2d", 0, 0, 0.5], ["As", "8l", 0.2449, 0.3984, 0.7553]], "relaxed_in": "r²SCAN+rVV10", "starting_structure": "a calculated one, made by putting other elements into a structure from the Materials Project or the Crystallography Open Database and relaxing it with the learned potential PET-OMat"}, "ground_state": {"method": "r²SCAN+rVV10", "program": "dft", "energy_above_hull_meV_per_atom": 8, "magnetic_order": "none"}, "notes_on_the_results": {"notes": ["By Löwdin's projections, As's p orbital along the axis of Vzz holds 1.16 electrons, and the two across it 1.49 each on average. These counts move charge from anions to cations, so they compare only between sites with like neighbours, and to about 0.03 electron. In our tests such counts followed large changes of a gradient, but not always those of about 10%.", "The remaining notes are on the crystal's structure and ground state.", "The crystal lies 8 meV per atom above another structure of this formula, one from our own calculations in space group Ibam.", "In r²SCAN+rVV10, a gap as narrow as this crystal's is often half the real one, or less.", "Spin–orbit coupling takes the ground state's density of states at the Fermi level from 0.00 to 0.02 per eV per atom."]}, "run_times": {"this_property": ["r²SCAN+rVV10 single point with electric field gradients, 2 runs (10 atoms): 30 s (864 k-points) and 49 s (1,512 k-points) on 16 vCPUs (AMD EPYC).", "r²SCAN+rVV10 single point (10 atoms, 420 k-points): 35 s on 16 vCPUs (AMD EPYC).", "Together these used 30 vCPU-minutes."]}}